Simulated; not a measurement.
{"formula": "Sb2OS2", "space_group": "P4/nmm", "property": "effective masses", "method": {"name": "r²SCAN+rVV10 without spin–orbit coupling or phonons, as the bare bands' conductivity masses, averaged over each edge's carriers at 300 K", "program": "The DFT code and BoltzTraP2 26.3.1", "known_error": "In our tests against HSE06 with spin–orbit coupling, r²SCAN's mean masses were 8% off for the electrons of 12 semiconductors and 13% off for the holes of nine, which were mostly too light."}, "notes": ["A carrier's mass is the harmonic mean over directions.", "The distance to the next band is the least at one k-point, among the states within 0.1 eV of the edge.", "Spin–orbit coupling on its heavy atoms can change the masses markedly.", "Coordinates of k are in the reciprocal axes of the conventional cell.", "The remaining notes are on the crystal's structure and ground state.", "The ground state's two gaps alone don't show whether spin–orbit coupling has inverted the bands.", "With spin–orbit coupling a gap in r²SCAN+rVV10 is usually too narrow, unless the bands are inverted, so it needn't be nearer the real one than the gap without."], "caution": "Some of these results are doubtful; see the notes after them.", "structure": {"origin_choice": 2, "cell": {"a": 3.836, "c": 13.536}, "sites": [["Sb", "2c", 0.25, 0.25, 0.09], ["Sb", "2c", 0.25, 0.25, 0.6355], ["O", "2a", 0.75, 0.25, 0], ["S", "2c", 0.25, 0.25, 0.3837], ["S", "2c", 0.25, 0.25, 0.8133]], "relaxed_in": "r²SCAN+rVV10", "starting_structure": "a guess, made by putting other elements into another crystal's structure, and relaxing or resizing it with learned potentials"}, "values": {"electron_mass_mₑ": 0.24, "electron_masses_by_direction_mₑ": {"in the ab plane": 0.16, "along c": 4.9}, "electron_density_of_states_mass_mₑ": 2.9, "effective_density_of_conduction_states_at_300_K_per_cm3": 1.3e+20, "conduction_bottom_at": "near k = (0.48, 0, 0.04)", "distance_to_the_next_conduction_band_eV": 0.0, "hole_mass_mₑ": 0.049, "hole_masses_by_direction_mₑ": {"in the ab plane": 0.033, "along c": 7.3}, "hole_density_of_states_mass_mₑ": 0.47, "effective_density_of_valence_states_at_300_K_per_cm3": 8.1e+18, "valence_top_at": "near k = (0.48, 0, 0.02)", "distance_to_the_next_valence_band_eV": 0.0}, "ground_state": {"method": "r²SCAN+rVV10", "program": "dft", "energy_above_hull_meV_per_atom": 69, "magnetic_order": "none"}, "notes_on_the_results": {"notes": ["The conduction band comes within 0.02 eV of its bottom at a point near k = (0.48, 0, 0.43) too.", "The valence band comes within 0.02 eV of its top at a point near k = (0.48, 0, 0.43) too.", "Spin–orbit coupling may invert these bands, which would make these masses false.", "The remaining notes are on the crystal's structure and ground state.", "The crystal lies 69 meV per atom above another structure of this formula, a measured one (COD 9009342) in space group P-1.", "In r²SCAN+rVV10, a gap as narrow as this crystal's is often half the real one, or less."]}, "run_times": {"this_property": ["r²SCAN+rVV10 single point with band energies, 2 runs (10 atoms, 128 k-points): 7 s (bands at 2 k-points) and 11 s (bands at 40 k-points) on 4 vCPUs (AMD EPYC).", "r²SCAN+rVV10 single point with band energies, 5 runs (10 atoms, 128 k-points): from 5 s (bands at 138 k-points) to 10 s (bands at 320 k-points) on 16 vCPUs, summing to 41 s.", "BoltzTraP2, band interpolation and Boltzmann transport (10 atoms, 6 bands, 641 irreducible k-points): 17 s on 4 vCPUs (AMD EPYC).", "Together these used 13 vCPU-minutes."]}}